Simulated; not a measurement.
{"material": "amorphous In₈₂Zn₁₈ oxide", "family": "amorphous oxide semiconductors", "design": {"base": "In", "second": "Zn", "second_percent": 18, "third": null, "third_percent": 0, "fourth": null, "fourth_percent": 0}, "nominal_atomic_percent": {"In": 34.02, "O": 58.51, "Zn": 7.47}, "method": "One cell of this glass, which learned potentials quenched from the melt and DFT then relaxed. One cell's values scatter about the glass's. Springs kept the hot anions from pairing. So fast a quench leaves more disorder than a real glass has, and the composition may really crystallise or unmix. VASP then calculated the cells in r²SCAN+rVV10 at one k-point, without spin. A cell counts as relaxed if no force is over 0.15 eV/Å. A learned potential proposes how the ions follow a strain or a field, and directions in which it slides are pinned. That can leave one cell's modulus a fifth too high. The moduli are Voigt's averages, an upper bound. Neighbours are counted within 1.32 times the cation's usual distance to its three nearest anions, and their means are over the cations. The mean bond length averages each kind of bond's median. The formation energy is from the elements' crystals and molecules, whose runs had their own cutoff and k-meshes, with no correction. The electrons' responses are plain r²SCAN's. ε∞ is from our DFT code, by perturbation theory on a 3×3×3 mesh, with the cells as VASP had relaxed them. The ions' part of κ is VASP's, with Born charges from a finite field at one k-point. The spectrum is VASP's, of independent electrons on a 3×3×3 mesh, with the empty bands raised by HSE06's shift. Tauc's line is fitted where α is 30,000 to 200,000 per cm, and no gap is given where it ends well below the cells' lowest transitions. The index is at 633 nm, from our DFT code's ε∞, with that spectrum's dispersion.", "check_against_measurements": {"summary": "Against measurements on dense films and bulk glasses of oxides and oxynitrides, this method's mean error, and its root-mean-square error in a change, were: density 1% low and 5% (45 cases); Young's modulus 18% low and 21% (29 cases); index 1% high and 3% (34 cases); dielectric constant κ 3% low and 37% (76 cases); Tauc gap 13% low and 23% (31 cases, and 1 with no value). Over amorphous materials of all sorts, they were 1% high and 2% for 50 bond lengths, and 1% high and 13% for 53 coordination numbers. No formation energy or thermal conductivity was compared. Those cases had ε∞ from VASP's finite field at one k-point, so the index and κ with our DFT code's ε∞ haven't been compared with measurements.", "properties": {"density": {"bar": "met", "least_change_taken_as_resolved": "12%"}, "Young's modulus": {"bar": "missed, with an error in a change of 21% (23% among films), against a bar of 11% and 64% for predicting no change", "least_change_taken_as_resolved": "26%"}, "refractive index": {"bar": "missed, with an error in a change of 4.1% among films, against a bar of 3.5% and 19% for predicting no change", "least_change_taken_as_resolved": "7%"}, "dielectric constant κ": {"bar": "missed, with an error in a change of 37% (45% among films), against a bar of 15% and 90% for predicting no change", "least_change_taken_as_resolved": "57%"}, "mean bond length": {"bar": "missed, with an error in a change of 2.7% among films, against a bar of 2% and 22% for predicting no change", "least_change_taken_as_resolved": "4%"}, "mean coordination number": {"bar": "missed, with an error in a change of 13% (15% among films), against a bar of 10% and 69% for predicting no change", "least_change_taken_as_resolved": "17%"}}}, "atoms_in_the_cell": {"In": 34, "O": 59, "Zn": 8}, "density_g_per_cm3": 6.865, "youngs_modulus_gpa": 110.916, "mean_coordination": 5.5, "mean_bond_length_angstrom": 2.144, "formation_energy_ev_per_atom": -1.75, "static_dielectric_constant": 16.447, "refractive_index": 2.241, "bulk_modulus_gpa": 116.769, "shear_modulus_gpa": 41.335, "electronic_dielectric_constant": 4.648, "hse06_gap_between_levels_at_gamma_ev": 1.905, "failures": [], "structure_from_the_learned_potential": {"cubic_cell_side_angstrom": 10.938, "positions_angstrom": {"In": [[2.109, 4.212, 10.01], [10.215, 1.754, 8.705], [5.004, 3.478, 8.986], [5.045, 4.446, 5.857], [7.745, 4.959, 0.533], [9.217, 8.14, 2.863], [5.402, 1.22, 5.611], [2.5, 1.924, 7.014], [3.855, 9.068, 2.821], [3.619, 0.701, 0.827], [6.484, 0.02, 2.616], [7.96, 10.221, 8.133], [4.72, 10.276, 8.701], [6.15, 6.024, 3.091], [0.793, 0.183, 3.349], [3.096, 6.419, 3.838], [0.329, 2.645, 0.781], [8.527, 10.707, 5.069], [6.539, 8.424, 0.175], [10.228, 5.041, 8.202], [1.403, 10.86, 9.997], [4.806, 3.424, 1.747], [8.661, 5.64, 4.968], [10.178, 2.411, 5.519], [6.862, 1.351, 10.538], [2.342, 3.094, 3.814], [9.761, 7.824, 10.508], [6.904, 6.633, 8.358], [10.889, 5.334, 2.412], [8.37, 2.613, 2.842], [4.071, 6.557, 0.051], [1.256, 7.598, 8.685], [5.986, 8.772, 5.468], [2.998, 9.689, 5.852]], "O": [[7.051, 3.574, 9.886], [6.798, 3.947, 2.115], [9.525, 8.94, 8.633], [0.794, 8.885, 10.399], [0.579, 6.258, 6.946], [9.617, 0.676, 6.748], [10.885, 6.314, 9.643], [1.164, 3.097, 5.848], [5.372, 9.632, 1.495], [10.51, 0.836, 10.729], [10.295, 6.746, 4.22], [2.216, 8.304, 4.367], [2.129, 1.834, 10.779], [10.66, 7.191, 1.484], [4.43, 8.617, 7.054], [6.823, 10.715, 6.39], [3.014, 3.546, 8.226], [3.345, 10.145, 10.218], [9.511, 3.891, 1.394], [2.326, 10.279, 2.007], [1.046, 0.763, 8.107], [3.906, 0.365, 7.007], [8.207, 1.246, 8.941], [4.374, 4.794, 3.345], [2.976, 7.379, 1.716], [10.58, 9.731, 2.363], [8.079, 0.977, 1.426], [6.59, 10.109, 9.722], [1.505, 5.034, 3.901], [4.702, 10.309, 4.455], [2.811, 6.319, 9.279], [5.944, 6.505, 1.058], [5.386, 5.328, 7.875], [8.69, 6.036, 7.129], [9.409, 3.31, 7.333], [6.609, 5.587, 5.107], [4.177, 4.364, 10.859], [5.317, 7.629, 9.575], [0.123, 3.501, 9.508], [6.919, 1.427, 4.088], [7.538, 9.335, 3.802], [8.187, 6.297, 2.766], [9.339, 3.837, 4.274], [1.44, 8.887, 7.1], [1.545, 0.239, 5.287], [3.411, 5.816, 5.957], [8.46, 8.944, 0.845], [9.676, 1.065, 3.966], [3.516, 2.045, 2.538], [1.394, 4.469, 1.039], [6.031, 2.847, 6.923], [8.04, 6.547, 10.135], [5.07, 1.438, 9.416], [5.536, 1.443, 1.206], [0.722, 2.184, 2.8], [3.829, 2.709, 5.373], [4.978, 7.611, 3.944], [9.945, 9.11, 5.599], [7.251, 8.262, 7.087]], "Zn": [[1.659, 4.971, 6.061], [7.615, 2.897, 7.945], [0.233, 10.394, 6.685], [0.569, 7.743, 5.408], [9.242, 7.923, 6.958], [9.487, 10.659, 1.016], [1.256, 8.494, 1.386], [3.991, 6.77, 7.686]]}}, "structure_relaxed_by_dft": {"cubic_cell_side_angstrom": 10.911, "positions_angstrom": {"In": [[2.106, 4.202, 9.989], [10.195, 1.747, 8.683], [4.997, 3.464, 8.962], [5.019, 4.445, 5.851], [7.739, 4.973, 0.556], [9.193, 8.109, 2.864], [5.397, 1.221, 5.603], [2.495, 1.916, 6.994], [3.839, 9.059, 2.807], [3.643, 0.692, 0.792], [6.466, 0.02, 2.614], [7.963, 10.208, 8.104], [4.735, 10.232, 8.672], [6.132, 5.999, 3.079], [0.812, 0.184, 3.335], [3.079, 6.412, 3.817], [0.331, 2.625, 0.782], [8.508, 10.675, 5.053], [6.525, 8.4, 0.174], [10.196, 5.018, 8.19], [1.404, 10.821, 9.973], [4.785, 3.414, 1.737], [8.636, 5.607, 4.989], [10.175, 2.392, 5.486], [6.868, 1.359, 10.519], [2.353, 3.094, 3.8], [9.738, 7.808, 10.501], [6.873, 6.622, 8.343], [10.849, 5.298, 2.417], [8.345, 2.607, 2.834], [4.042, 6.55, 0.043], [1.233, 7.581, 8.661], [5.982, 8.739, 5.445], [3.0, 9.677, 5.838]], "O": [[7.054, 3.593, 9.862], [6.773, 3.939, 2.119], [9.518, 8.914, 8.616], [0.791, 8.856, 10.378], [0.548, 6.256, 6.929], [9.58, 0.658, 6.739], [10.84, 6.291, 9.627], [1.167, 3.092, 5.832], [5.347, 9.623, 1.474], [10.486, 0.82, 10.697], [10.241, 6.718, 4.223], [2.204, 8.308, 4.343], [2.129, 1.824, 10.748], [10.63, 7.153, 1.487], [4.432, 8.593, 7.018], [6.798, 10.683, 6.376], [3.007, 3.535, 8.204], [3.344, 10.099, 10.172], [9.487, 3.865, 1.383], [2.318, 10.264, 1.976], [1.048, 0.758, 8.086], [3.908, 0.365, 6.999], [8.189, 1.256, 8.918], [4.347, 4.773, 3.347], [2.964, 7.358, 1.719], [10.566, 9.689, 2.376], [8.069, 0.97, 1.434], [6.601, 10.086, 9.703], [1.49, 5.03, 3.896], [4.698, 10.297, 4.426], [2.783, 6.303, 9.253], [5.902, 6.501, 1.056], [5.359, 5.318, 7.86], [8.646, 6.0, 7.137], [9.403, 3.301, 7.287], [6.589, 5.581, 5.097], [4.17, 4.359, 10.824], [5.281, 7.633, 9.54], [0.12, 3.492, 9.489], [6.913, 1.427, 4.088], [7.514, 9.293, 3.794], [8.167, 6.261, 2.703], [9.323, 3.83, 4.258], [1.454, 8.875, 7.087], [1.542, 0.255, 5.284], [3.385, 5.815, 5.932], [8.436, 8.926, 0.865], [9.658, 1.048, 3.944], [3.5, 2.019, 2.522], [1.394, 4.455, 1.044], [6.025, 2.847, 6.904], [7.996, 6.572, 10.128], [5.053, 1.428, 9.421], [5.546, 1.45, 1.212], [0.715, 2.193, 2.809], [3.826, 2.704, 5.362], [4.966, 7.595, 3.926], [9.918, 9.078, 5.58], [7.246, 8.24, 7.064]], "Zn": [[1.626, 4.975, 6.028], [7.612, 2.919, 7.927], [0.227, 10.359, 6.682], [0.569, 7.734, 5.378], [9.232, 7.883, 6.951], [9.477, 10.626, 1.023], [1.245, 8.472, 1.396], [3.965, 6.761, 7.662]]}}, "run_times": ["r²SCAN response to a field in our DFT code, 4 runs (99 to 101 atoms): 32 to 37 s each on one H100."]}